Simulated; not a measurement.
{"formula": "Bi2SbTe", "space_group": "R-3m", "property": "optical response and colour of a metal", "method": {"name": "r²SCAN+rVV10", "program": "dft", "known_error": "In our tests on 21 metals, its reflectance near 633 nm missed the measured one by 4 percentage points in the median, but by 19 to 28 in copper, TiN and AuAl₂, and in an earlier test by 38 in VN."}, "notes": ["The spectrum is that of independent particles, without local fields or spin–orbit coupling. The free electrons' damping isn't calculated, but taken as 0.1 eV. The transitions between bands are smeared by 0.1 eV, and their lifetimes, which would smooth peaks and dips, are left out.", "A reflectance is a flat surface's at normal incidence, and the colour is that of its mirror reflection in daylight. They and ε are means over polarisations. The film is free-standing and has that mean ε, and the sunlight is AM1.5G. The sphere is far smaller than the wavelength, and a value for a range is a mean over photon energy.", "The lowest plasmon is taken as the first energy at which ε₁ rises through zero with an ε₂ under 2, or under 5 if that zero is sharp. The strongest peak of energy loss can lie far higher."], "values": {"unscreened_plasma_energy_of_free_electrons_eV": 8.48, "least_unscreened_plasma_energy_over_polarisations_eV": 8.33, "polarisation_of_plasmon_and_onset": "none, as they are those of the mean ε", "lowest_plasmon_eV": 5.43, "interband_onset_eV": null, "reflectance_percent": {"450 nm": 90, "550 nm": 89, "633 nm": 88, "650 nm": 88}, "permittivity_at_633_nm": {"ε1": -36, "ε2": 15}, "interband_ε2": {"0.5 eV": 107, "0.75 eV": 19, "1 eV": 43, "1.25 eV": 49, "1.5 eV": 33, "2 eV": 13, "3 eV": 2.8, "5 eV": 0.76}, "plasmonic_quality_−ε1/ε2_at_633_nm": 2.4, "colour_CIELAB": {"L*": 96, "a*": 0, "b*": 0, "C*": 1}, "sunlight_absorbed_by_an_opaque_piece_percent": 12, "daylight_through_a_10_nm_film_percent": 19, "width_of_hyperbolic_range_eV": 0.0, "absorption_of_a_small_sphere_in_water_um2_per_um3": {"400 to 700 nm": 4.7, "700 to 1350 nm": 1.5}, "mean_interband_ε2_from_800_to_2500_nm": 41}, "structure": {"cell": {"a": 4.467, "c": 22.453}, "sites": [["Bi", "6c", 0, 0, 0.2535], ["Sb", "3a", 0, 0, 0], ["Te", "3b", 0, 0, 0.5]], "relaxed_in": "r²SCAN+rVV10", "starting_structure": "a calculated one from the Alexandria database"}, "ground_state": {"method": "r²SCAN+rVV10", "program": "dft", "energy_above_hull_meV_per_atom": 84, "magnetic_order": "none"}, "notes_on_the_results": {"notes": ["The free electrons' plasma energy is 8.48 eV (8.3 across c and 8.8 along c). With the transitions between bands, the lowest plasmon lies at 5.43 eV, where the mean ε₁ rises through zero and ε₂, with the free electrons' part, is 0.92. By axis, the lowest plasmons are: 5.40 eV across c and 5.50 eV along c.", "Up to 8 eV, the mean ε₂ of the transitions between bands has local peaks of 53 at 1.2 eV and 7.5 at 6.6 eV. It is already over 1 at 0.3 eV, the lowest energy that is looked at, so no onset is given. But it falls under 1 higher up. Counting only energies below 5 eV, it stays there longest from 4.13 eV, and that stretch ends at 5.53 eV. A clear window, in which it stays under 1 just above the plasmon, is looked for only where the plasmon lies under 5 eV.", "Between 0.5 and 5 eV, a small sphere of it in water absorbs with its most prominent peak at 4.54 eV, where its cross-section for each volume is 515 μm² per μm³ and ε is −3.4 + 0.89i for the polarisation that absorbs most. The sphere's plasmon needs ε₁ near −3.5 and a small ε₂.", "From 6.62 eV to 6.79 eV, ε₁ is negative for one polarisation and positive for another, and that is the widest of several such stretches. But to count as hyperbolic it has to be larger in size than ε₂ in both, and no such range is 0.05 eV wide. Within that stretch it comes nearest at 6.73 eV, where ε is −1.1 + 7.6i across c and 0.97 + 6.9i along c."]}, "run_times": {"this_property": ["r²SCAN+rVV10 single point with independent-particle optics (4 atoms, 500 k-points, 36 empty bands): 24 min on 4 vCPUs (AMD EPYC)."]}}